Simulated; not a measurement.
{"formula": "BaCaCuS3", "space_group": "C2/m", "property": "band gap", "method": {"name": "HSE06, without phonons or spin–orbit coupling", "program": "dft", "known_error": "In our tests on 44 magnetic insulators of 3d metals, HSE06 missed the measured gap, mostly an edge of absorption, by 0.7 eV on average, and was usually too wide."}, "notes": ["Whether the gap is direct is judged in the zone of the magnetic cell, which is twice as large as the crystal's primitive cell and folds its bands.", "The remaining notes are on the crystal's structure and ground state.", "r²SCAN can give a metal moments that are too large, or that the real one lacks, and can choose the wrong order."], "caution": "The crystal's structure or ground state is in some doubt; see the notes after the results.", "structure": {"cell": {"a": 13.569, "b": 4.082, "c": 10.459, "beta": 91.67}, "sites": [["Ba", "4i", 0.254, 0, 0.2638], ["Ca", "2a", 0, 0, 0], ["Ca", "2c", 0, 0, 0.5], ["Cu", "4i", 0.4732, 0, 0.7435], ["S", "4i", 0.0656, 0, 0.7526], ["S", "4i", 0.3677, 0, 0.5686], ["S", "4i", 0.3691, 0, 0.9108]], "relaxed_in": "r²SCAN", "starting_structure": "a calculated one from the Alexandria database"}, "values": {"band_gap_eV": 0.33, "gap_type": "indirect", "least_direct_gap_eV": 0.86, "sizes_of_the_largest_moments_within_atomic_spheres_μB": {"Cu": 0.42, "S": 0.16}}, "ground_state": {"method": "r²SCAN", "program": "dft", "energy_above_hull_meV_per_atom": 73, "band_gap_eV": 0.0, "magnetic_order": "antiferromagnetic", "kind_of_order_is_decided_in_this_method": false}, "notes_on_the_results": {"notes": ["The remaining notes are on the crystal's structure and ground state.", "The crystal's relaxation began in space group Cmcm with 12 atoms in the primitive cell, and didn't keep that symmetry.", "The magnetic order is undecided, since the lowest states are too close to rank with confidence."]}, "run_times": {"this_property": ["HSE06 single point with band energies, 2 runs (24 atoms, 20 k-points, spin-polarised): 1.9 min (bands at 7 k-points) and 1.9 min (bands at 5 k-points) on 32 vCPUs (AMD EPYC).", "PBEsol+U single point (24 atoms, 12 k-points, spin-polarised): 22 s on 4 vCPUs (AMD EPYC).", "HSE06 single point (24 atoms, 20 k-points, spin-polarised): 88 s on 32 vCPUs (AMD EPYC).", "Together these used 2.8 vCPU-hours."]}}